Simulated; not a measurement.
{"material": "amorphous SiO₂/largely crystalline HfO₂ with an oxide layer of 50% Mo and 50% Yb", "family": "dipole layers between amorphous silica and largely crystalline hafnia", "design": {"dopant": "Yb", "codopant": "Mo", "share": 50}, "added_cations_1e14_per_cm2": {"Mo": 3.63, "Yb": 3.63}, "method": "Learned potentials made this structure. NEP89 quenched the two films, and PET-MAD relaxed them, and then, with every mass set to 25 u, melted the middle of the stack at 5000 K, held it at 3200 K for 4.5 ps, cooled it to 1400 K in 9 ps and then to 100 K, and relaxed it. r²SCAN in VASP at 420 eV (PAW, Γ point, dipole correction) then relaxed it for up to 12 steps, towards 0.12 eV/Å. Atoms tagged 0 stayed where the potentials put them, and those tagged 2 moved as one body. A threshold shift is the vacuum step of a blank, which is the same stack with a layer of HfO₂, less this stack's. The learned potential is poor for open 4f shells, so it melted Lu in place of Yb, and only the DFT relaxation tells the two apart. There Yb is trivalent, with its 4f electrons held in the core, so their levels are left out of the gap. Our DFT code has no PAW file of Eu, Gd or Yb with 4f in the core, so VASP calculated these cells. The undoped ones are our DFT code's.", "check_against_measurements": "This method missed its check: for six elements, differences between mean shifts were 0.32 V off, where 0.25 was allowed and predicting no change gives 0.44. That supports a large change's direction, and not its size. The other quantities are unchecked. No measured shift was compared for Mo. No measured shift was compared for Yb.", "limits": "There is no silicon channel, gate metal or fixed charge, and the layer was put at the interface by hand. The potentials have no explicit long-range electrostatics. PET-MAD's energies favour large dipoles more than r²SCAN's do, so it probably exaggerates differences between layers. The slab's free faces can set its gap. The melt's height is fixed by an assumed volume for each oxide, which the added thickness mostly repeats.", "note": "This is one small glass. Its step scatters from glass to glass by 0.6 to 1.2 V, depending on the layer, so only the mean of many is a prediction. A state's shares are of its weight inside VASP's PAW spheres, and another division would give other shares.", "zero_of_the_shifts": "The blank only adds HfO₂ to HfO₂, which should shift nothing, yet its vacuum step lies 0.26 ± 0.05 V from that of the stack with no layer, for an unknown cause. So the zero of these shifts is unsure by about that much, and those from the blank were mostly more negative than the measured ones. This layer's mean shift is negative from the blank and positive from the stack with no layer, so the calculation doesn't show which way it moves a threshold.", "threshold_shift_of_all_cells_V": {"mean": -0.118, "standard_error": 0.078, "cells": 128, "mean_from_the_stack_with_no_layer": 0.147}, "r2SCAN": {"vacuum_step_hafnia_less_silica_eV": -2.329, "slab_gap_eV": 1.69, "highest_filled_state_shares": {"Si": 0.01, "O": 0.98, "Hf": 0.0, "Yb": 0.0, "Mo": 0.01}, "lowest_empty_state_shares": {"Si": 0.0, "O": 0.22, "Hf": 0.07, "Yb": 0.0, "Mo": 0.7}, "threshold_shift_V": 0.187, "largest_force_left_eV_per_angstrom": 0.159, "dopants": {"Mo": {"effective_coordination_number": 4.65, "oxygen_bond_angstrom": 1.836, "share_of_its_oxygens_on_Si": 0.2, "share_of_its_oxygens_on_Hf": 0.55}, "Yb": {"effective_coordination_number": 5.31, "oxygen_bond_angstrom": 2.196, "share_of_its_oxygens_on_Si": 0.15, "share_of_its_oxygens_on_Hf": 0.7}}, "Si_O_Si_bridges": 46, "oxygens_on_one_Si": 6, "O_O_bonds": 0}, "structure_from_the_learned_potentials": {"cell_angstrom": [10.5, 10.5, 30.0], "elements": "Si Si O O O Si O Si Si O O Si O O Si O O O O O O Si O O Si Si Si Si O O O Si O O O O Si O Si O O O O O Si O O O Si O O Si O Si O O Si O O O Si O Si O O O O O Si O Si O Hf O Hf O O O O O O O O O Hf Hf Hf Hf O O O O O O O Hf Hf Hf O O O O O Hf Hf O O O O Hf O Hf O O O Hf O Hf Hf O Hf O O Hf O O O O Hf Hf Hf O Hf O O O O O Hf O Hf O O O O O O O O O Yb Yb O Yb Mo O Mo O Mo O O O O Yb O O O O O Mo", "tags": "11010011101110000100101101000010011000100000001101111100010111110011101111111111112121212122211211222122222122221212212212121221212111212111122211111111111111111111111111", "positions_angstrom": [[9.552, 6.366, 11.742], [5.793, 7.578, 9.596], [6.332, 1.3, 5.258], [7.924, 9.483, 14.919], [5.314, 8.679, 8.465], [4.929, 1.329, 6.112], [4.613, 2.122, 11.354], [7.593, 4.169, 10.576], [1.755, 10.175, 13.188], [9.841, 3.925, 6.985], [5.966, 4.313, 10.707], [9.448, 0.684, 12.165], [1.303, 3.409, 11.62], [1.359, 10.039, 5.504], [8.41, 9.022, 7.452], [3.289, 8.158, 5.685], [5.456, 6.79, 6.481], [8.358, 5.473, 11.127], [3.045, 9.826, 7.697], [9.927, 9.384, 7.023], [4.525, 6.708, 10.08], [8.284, 3.799, 7.446], [2.247, 1.476, 10.142], [0.208, 10.419, 12.879], [10.483, 0.13, 6.15], [8.838, 5.62, 14.57], [7.74, 1.018, 6.032], [6.879, 6.454, 7.176], [4.402, 2.863, 6.192], [0.426, 1.409, 7.02], [10.161, 1.503, 10.974], [3.821, 6.833, 6.464], [3.861, 0.31, 5.421], [5.94, 3.444, 13.228], [8.524, 4.139, 13.967], [8.003, 7.577, 6.847], [0.567, 2.962, 7.411], [3.082, 6.84, 7.942], [0.924, 2.359, 10.457], [7.867, 2.301, 7.019], [8.279, 9.181, 9.044], [9.19, 0.723, 5.278], [6.716, 6.516, 8.795], [3.444, 5.372, 5.837], [4.472, 10.071, 8.471], [1.948, 3.514, 6.837], [8.678, 1.497, 13.361], [4.259, 10.405, 10.042], [2.856, 9.693, 6.067], [3.662, 7.284, 14.891], [7.89, 2.989, 11.659], [3.507, 5.83, 9.145], [6.658, 8.242, 10.795], [7.656, 2.883, 13.329], [8.104, 3.951, 9.038], [0.556, 2.949, 9.029], [3.469, 4.04, 6.787], [2.047, 8.573, 12.837], [7.447, 10.14, 6.814], [4.09, 2.314, 15.343], [4.987, 3.635, 11.83], [2.914, 0.417, 12.374], [1.971, 4.906, 11.637], [0.514, 5.805, 11.51], [3.98, 4.497, 8.292], [5.157, 0.792, 7.645], [2.339, 5.383, 10.108], [8.375, 10.172, 11.512], [3.53, 1.002, 10.984], [7.414, 4.981, 6.751], [8.179, 8.842, 10.622], [9.35, 7.824, 11.054], [7.607, 6.482, 20.618], [5.826, 5.203, 20.726], [7.633, 1.252, 20.675], [2.282, 5.132, 20.342], [9.175, 0.086, 20.241], [2.022, 5.554, 13.33], [7.875, 9.978, 17.609], [10.385, 5.405, 18.789], [4.284, 5.007, 18.656], [9.327, 2.561, 21.053], [2.354, 9.419, 24.734], [7.666, 5.023, 19.041], [2.352, 2.735, 23.208], [2.484, 3.752, 18.829], [5.851, 7.984, 23.214], [9.341, 9.125, 18.802], [4.102, 6.58, 22.728], [5.847, 2.555, 21.062], [9.354, 9.415, 24.738], [7.602, 9.102, 22.921], [2.351, 1.359, 24.681], [9.38, 7.667, 21.113], [1.86, 2.079, 17.201], [4.104, 0.07, 24.305], [0.511, 6.566, 17.199], [7.592, 8.155, 16.248], [2.352, 6.609, 24.683], [0.602, 9.102, 22.918], [0.605, 6.582, 22.727], [4.135, 2.513, 19.095], [0.602, 3.852, 22.915], [5.852, 2.736, 23.208], [7.603, 0.068, 24.306], [2.35, 4.167, 24.735], [7.601, 6.582, 22.727], [5.975, 3.226, 17.204], [4.101, 1.331, 22.724], [7.603, 5.319, 24.307], [0.605, 1.33, 22.722], [9.353, 2.735, 23.208], [9.336, 5.085, 20.885], [5.854, 4.164, 24.737], [5.856, 7.707, 21.064], [4.102, 5.319, 24.309], [7.604, 1.331, 22.724], [2.388, 8.74, 19.081], [0.603, 5.318, 24.306], [9.353, 6.606, 24.681], [0.541, 1.331, 20.602], [4.103, 3.853, 22.92], [2.317, 7.669, 20.993], [9.353, 7.985, 23.212], [2.602, 9.994, 17.32], [4.106, 9.105, 22.917], [9.352, 1.355, 24.677], [10.079, 5.36, 15.643], [2.354, 7.985, 23.211], [4.237, 1.186, 20.605], [0.603, 0.07, 24.304], [4.155, 7.537, 19.075], [4.09, 6.272, 20.586], [3.822, 10.014, 19.7], [5.852, 9.413, 24.742], [2.308, 7.405, 17.431], [9.353, 4.165, 24.735], [2.397, 2.111, 21.055], [5.876, 3.758, 19.261], [0.596, 2.978, 19.393], [0.478, 6.402, 20.603], [5.854, 1.353, 24.675], [7.603, 3.853, 22.918], [5.85, 6.604, 24.683], [1.121, 10.245, 19.662], [2.017, 10.378, 14.778], [1.862, 4.73, 17.172], [10.473, 10.235, 17.226], [0.006, 1.53, 15.46], [3.634, 4.459, 12.024], [8.481, 0.743, 15.746], [4.23, 6.548, 16.994], [9.391, 3.403, 17.581], [5.805, 8.917, 19.119], [9.202, 3.86, 19.318], [0.972, 7.45, 15.217], [2.178, 7.192, 14.02], [7.725, 7.909, 19.204], [5.468, 3.293, 15.492], [7.654, 2.578, 19.191], [6.103, 0.113, 20.358], [4.898, 4.964, 15.511], [7.64, 6.358, 15.332], [0.428, 3.472, 16.124], [0.484, 7.784, 19.058], [9.398, 7.77, 17.096], [5.761, 8.01, 17.058], [7.097, 2.303, 14.931], [9.351, 6.554, 13.35], [1.413, 0.481, 16.469]]}, "structure_after_r2SCAN": {"cell_angstrom": [10.5, 10.5, 30.0], "elements": "Si Si O O O Si O Si Si O O Si O O Si O O O O O O Si O O Si Si Si Si O O O Si O O O O Si O Si O O O O O Si O O O Si O O Si O Si O O Si O O O Si O Si O O O O O Si O Si O Hf O Hf O O O O O O O O O Hf Hf Hf Hf O O O O O O O Hf Hf Hf O O O O O Hf Hf O O O O Hf O Hf O O O Hf O Hf Hf O Hf O O Hf O O O O Hf Hf Hf O Hf O O O O O Hf O Hf O O O O O O O O O Yb Yb O Yb Mo O Mo O Mo O O O O Yb O O O O O Mo", "tags": "11010011101110000100101101000010011000100000001101111100010111110011101111111111112121212122211211222122222122221212212212121221212111212111122211111111111111111111111111", "positions_angstrom": [[9.542, 6.323, 11.729], [5.761, 7.56, 9.585], [6.332, 1.3, 5.258], [7.823, 9.361, 14.815], [5.314, 8.679, 8.465], [4.929, 1.329, 6.112], [4.582, 2.096, 11.404], [7.576, 4.104, 10.563], [1.744, 10.023, 13.108], [9.841, 3.925, 6.985], [5.953, 4.29, 10.693], [9.451, 0.598, 12.104], [1.227, 3.392, 11.625], [1.359, 10.039, 5.504], [8.41, 9.022, 7.452], [3.289, 8.158, 5.685], [5.456, 6.79, 6.481], [8.398, 5.348, 11.158], [3.045, 9.826, 7.697], [9.927, 9.384, 7.023], [4.498, 6.688, 10.081], [8.284, 3.799, 7.446], [2.245, 1.472, 10.168], [0.207, 10.292, 12.771], [10.483, 0.13, 6.15], [8.767, 5.478, 14.502], [7.74, 1.018, 6.032], [6.879, 6.454, 7.176], [4.402, 2.863, 6.192], [0.426, 1.409, 7.02], [10.147, 1.455, 10.937], [3.821, 6.833, 6.464], [3.861, 0.31, 5.421], [5.916, 3.434, 13.204], [8.534, 3.974, 13.928], [8.003, 7.577, 6.847], [0.567, 2.962, 7.411], [3.082, 6.84, 7.942], [0.903, 2.332, 10.444], [7.867, 2.301, 7.019], [8.279, 9.181, 9.044], [9.19, 0.723, 5.278], [6.716, 6.516, 8.795], [3.444, 5.372, 5.837], [4.472, 10.071, 8.471], [1.948, 3.514, 6.837], [8.691, 1.399, 13.308], [4.269, 10.404, 10.04], [2.856, 9.693, 6.067], [3.581, 7.166, 14.827], [7.815, 2.87, 11.608], [3.477, 5.816, 9.14], [6.626, 8.208, 10.795], [7.632, 2.751, 13.27], [8.104, 3.951, 9.038], [0.556, 2.949, 9.029], [3.469, 4.04, 6.787], [2.029, 8.431, 12.736], [7.447, 10.14, 6.814], [3.996, 2.114, 15.141], [4.963, 3.623, 11.807], [2.907, 0.319, 12.356], [1.946, 4.863, 11.627], [0.559, 5.882, 11.546], [3.98, 4.497, 8.292], [5.157, 0.792, 7.645], [2.309, 5.33, 10.088], [8.344, 10.117, 11.486], [3.521, 0.966, 10.994], [7.414, 4.981, 6.751], [8.142, 8.795, 10.6], [9.295, 7.757, 11.029], [7.527, 6.14, 20.439], [5.752, 4.882, 20.53], [7.579, 0.942, 20.481], [2.195, 4.874, 20.116], [9.142, -0.186, 20.044], [1.957, 5.346, 13.387], [7.7, 9.684, 17.531], [10.257, 5.19, 18.607], [4.209, 4.724, 18.489], [9.247, 2.243, 20.885], [2.292, 9.035, 24.545], [7.603, 4.714, 18.867], [2.29, 2.35, 23.02], [2.424, 3.514, 18.599], [5.79, 7.599, 23.025], [9.217, 8.829, 18.643], [4.04, 6.196, 22.539], [5.796, 2.233, 20.872], [9.292, 9.031, 24.55], [7.54, 8.718, 22.732], [2.29, 0.974, 24.492], [9.302, 7.325, 20.954], [1.773, 1.926, 17.053], [4.042, -0.315, 24.117], [0.423, 6.395, 17.063], [7.484, 7.987, 16.094], [2.291, 6.225, 24.495], [0.54, 8.718, 22.729], [0.543, 6.197, 22.538], [4.051, 2.25, 18.95], [0.54, 3.468, 22.727], [5.79, 2.351, 23.02], [7.542, -0.316, 24.118], [2.288, 3.783, 24.546], [7.539, 6.198, 22.539], [5.876, 2.954, 17.039], [4.039, 0.947, 22.536], [7.541, 4.934, 24.118], [0.543, 0.946, 22.534], [9.291, 2.35, 23.019], [9.298, 4.76, 20.705], [5.792, 3.779, 24.549], [5.801, 7.362, 20.899], [4.04, 4.934, 24.12], [7.542, 0.946, 22.535], [2.339, 8.476, 18.954], [0.541, 4.934, 24.117], [9.291, 6.221, 24.492], [0.498, 1.058, 20.445], [4.041, 3.469, 22.732], [2.259, 7.358, 20.834], [9.291, 7.6, 23.024], [2.407, 9.777, 17.238], [4.044, 8.721, 22.728], [9.291, 0.97, 24.488], [9.997, 5.218, 15.576], [2.292, 7.601, 23.022], [4.179, 0.888, 20.419], [0.542, -0.315, 24.116], [4.1, 7.252, 18.923], [4.024, 5.961, 20.392], [3.817, 9.745, 19.451], [5.79, 9.028, 24.554], [2.233, 7.191, 17.311], [9.291, 3.781, 24.547], [2.347, 1.81, 20.917], [5.804, 3.455, 19.069], [0.542, 2.763, 19.287], [0.406, 6.113, 20.412], [5.792, 0.969, 24.487], [7.541, 3.469, 22.73], [5.788, 6.22, 24.495], [1.165, 9.992, 19.604], [1.944, 10.207, 14.711], [1.775, 4.554, 16.997], [10.287, 10.147, 17.174], [-0.066, 1.349, 15.311], [3.618, 4.459, 11.991], [8.409, 0.586, 15.666], [4.139, 6.335, 16.848], [9.423, 3.125, 17.395], [5.76, 8.634, 18.949], [9.155, 3.555, 19.127], [0.894, 7.339, 15.127], [2.107, 7.049, 13.935], [7.664, 7.572, 19.047], [5.36, 3.106, 15.32], [7.617, 2.291, 18.995], [6.046, -0.19, 20.232], [4.75, 4.758, 15.412], [7.524, 6.166, 15.229], [0.414, 3.318, 15.836], [0.398, 7.562, 18.917], [9.322, 7.605, 16.912], [5.672, 7.785, 16.893], [7.017, 2.114, 14.797], [9.293, 6.461, 13.334], [1.275, 0.302, 16.374]]}, "run_times": ["melt and quench of 2 cells with the learned potential PET-MAD, 64 runs (170 atoms): 2,215 to 4,688 s each on 4 vCPUs (AMD EPYC, Intel Xeon).", "r²SCAN relaxation in VASP, 128 runs (170 atoms): 1,305 to 7,396 s each on 16 vCPUs (AMD EPYC, Intel Xeon).", "HSE06 single point in VASP, 4 runs (170 atoms): 1,923 to 3,424 s each on 16 vCPUs (AMD EPYC, Intel Xeon)."]}